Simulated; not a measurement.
{"formula": "Ca2MnWN4", "space_group": "Pmn2_1", "property": "phonon spectrum", "method": {"name": "harmonic phonons by finite displacements in r²SCAN", "program": "The DFT code for the forces and phonopy 4.13 for the interpolation, with our own scripts for the force constants and sums", "known_error": "In our tests of r²SCAN on magnetic insulators, mostly with a U, the highest optical frequency at Γ, without any longitudinal shift, was typically 1% from the measured one and at worst 35% (17 crystals), and the entropy, which lacks the spins' part, up to 22% too low (4)."}, "notes": ["The force constants are from frozen waves at 8 distinct wavevectors, on a superlattice that is at least 10 Å across.", "Its magnetic state has less symmetry than its space group, as has any distortion that comes with it, which can split modes, and where it makes two kinds of one named point, the softer is listed.", "The LO–TO splitting is from Born charges and ε∞ found by perturbation theory with PBEsol+U, on the crystal as relaxed in PBEsol+U, with a U of 3.9 eV on Mn and 6.2 eV on W, so the longitudinal modes and the highest frequency are less sure than the rest.", "The optical frequencies at Γ are without the shift of the longitudinal modes.", "The sums over the modes are given whether or not the crystal survives to each temperature, and leave out anharmonicity, thermal expansion and the spins' part.", "An instability between the calculated wavevectors could be missed, as could a weak one to a uniform strain.", "The Debye temperature is that of a Debye spectrum with the same mean frequency, and can lie far from the usual one, which rests on the sound waves.", "The dispersion's lines are in the reciprocal axes of the conventional cell, and run from Γ up to the wave that doubles the primitive cell. A point with * is interpolated, which is least sure for the lowest branches, and can make a real mode imaginary. At ζ = 0 the longitudinal modes have their shift for that direction. The moments make some equivalent directions unlike. Each line is only one of those, and its indices don't say which.", "Wavevectors q are in the reciprocal axes of the conventional cell.", "The values leave out spin–orbit coupling.", "The remaining notes are on the crystal's structure and ground state.", "r²SCAN can choose the wrong magnetic order, or give one to a crystal that really has none."], "caution": "Some of these results are doubtful; see the notes after them.", "values": {"has_imaginary_modes": null, "highest_frequency_cm-1": 891, "optical_frequencies_at_gamma_cm-1": [96, 109, 118, 129, 136, 153, 157, 162, 181, 187, 188, 198, 203, 209, 219, 224, 239, 265, 266, 283, 288, 309, 332, 351, 355, 362, 370, 397, 430, 440, 451, 456, 460, 484, 493, 495, 502, 647, 690, 696, 738, 742, 757, 878, 885], "highest_longitudinal_frequency_at_gamma_cm-1": 891, "frequencies_at_zone_boundary_cm-1": {"q = (0, 1/2, 0)": [11, 74, 84, 89, 100, 104, 119, 137, 156, 161, 172, 174, 184, 199, 200, 203, 207, 207, 223, 227, 243, 259, 275, 302, 311, 331, 346, 366, 369, 372, 404, 426, 436, 457, 463, 476, 489, 502, 504, 504, 645, 685, 719, 739, 740, 803, 882, 889], "q = (1/2, 0, 0)": [59, 59, 73, 73, 114, 114, 137, 137, 168, 168, 170, 170, 193, 193, 204, 204, 214, 214, 244, 244, 255, 255, 266, 266, 325, 325, 350, 350, 375, 375, 416, 416, 441, 441, 468, 468, 493, 493, 497, 497, 690, 690, 747, 747, 756, 756, 881, 881], "q = (0, 0, 1/2)": [77, 77, 79, 79, 94, 94, 109, 109, 126, 126, 165, 165, 168, 168, 188, 188, 199, 199, 220, 220, 280, 280, 298, 298, 326, 326, 369, 369, 380, 380, 417, 417, 446, 446, 459, 459, 498, 498, 509, 509, 664, 664, 711, 711, 789, 789, 889, 889], "q = (1/2, 0, 1/2)": [78, 78, 92, 93, 100, 100, 110, 111, 139, 140, 149, 149, 170, 170, 198, 198, 219, 219, 239, 239, 260, 261, 274, 274, 339, 339, 356, 358, 379, 380, 411, 412, 443, 443, 471, 471, 500, 500, 508, 509, 688, 689, 696, 696, 786, 787, 888, 888], "q = (1/2, 1/2, 0)": [80, 80, 90, 90, 115, 115, 133, 133, 157, 157, 178, 178, 187, 187, 206, 206, 218, 218, 230, 230, 244, 244, 263, 263, 323, 323, 360, 360, 373, 373, 413, 413, 439, 439, 478, 478, 493, 493, 501, 501, 673, 673, 737, 737, 770, 770, 884, 884], "q = (0, 1/2, 1/2)": [84, 84, 87, 87, 102, 102, 123, 123, 141, 141, 148, 148, 159, 159, 174, 174, 187, 187, 234, 234, 262, 262, 298, 298, 339, 339, 368, 368, 372, 372, 417, 417, 441, 441, 460, 460, 506, 506, 509, 509, 661, 661, 732, 732, 776, 776, 891, 891], "q = (1/2, 1/2, 1/2)": [91, 91, 96, 96, 113, 114, 123, 123, 144, 144, 148, 148, 159, 160, 169, 170, 215, 215, 248, 248, 253, 254, 271, 271, 344, 345, 365, 365, 375, 375, 404, 405, 435, 436, 481, 481, 494, 495, 504, 505, 696, 696, 712, 712, 775, 775, 890, 890]}, "dispersion_cm-1": {"(ζ, 0, 0)": {"ζ = 0": [0, 0, 0, 96, 109, 118, 129, 136, 154, 157, 162, 181, 187, 193, 198, 209, 209, 224, 236, 239, 265, 266, 283, 288, 309, 332, 351, 355, 362, 370, 397, 430, 440, 451, 456, 472, 492, 493, 495, 502, 689, 696, 738, 742, 757, 766, 878, 885], "ζ = 1/4*": [22, 36, 65, 95, 103, 115, 126, 148, 153, 164, 167, 183, 187, 188, 199, 203, 218, 220, 235, 245, 260, 262, 273, 276, 316, 331, 350, 352, 369, 373, 403, 428, 437, 448, 460, 472, 493, 493, 495, 501, 689, 694, 740, 746, 754, 764, 879, 884], "ζ = 1/2": [59, 59, 73, 73, 114, 114, 137, 137, 168, 168, 170, 170, 193, 193, 204, 204, 214, 214, 244, 244, 255, 255, 266, 266, 325, 325, 350, 350, 375, 375, 416, 416, 441, 441, 468, 468, 493, 493, 497, 497, 690, 690, 747, 747, 756, 756, 881, 881]}, "(0, ζ, 0)": {"ζ = 0": [0, 0, 0, 96, 109, 118, 129, 136, 153, 158, 162, 181, 188, 188, 198, 203, 209, 219, 233, 239, 265, 269, 288, 290, 309, 332, 351, 355, 362, 370, 397, 436, 451, 456, 460, 472, 484, 493, 495, 510, 647, 690, 696, 738, 753, 815, 878, 891], "ζ = 1/4*": [7, 42, 71, 97, 111, 114, 115, 141, 146, 152, 166, 179, 184, 194, 202, 205, 212, 216, 224, 231, 253, 272, 273, 298, 310, 331, 347, 363, 364, 370, 400, 432, 443, 457, 462, 474, 487, 498, 498, 509, 646, 687, 706, 738, 749, 809, 880, 890], "ζ = 1/2": [11, 74, 84, 89, 100, 104, 119, 137, 156, 161, 172, 174, 184, 199, 200, 203, 207, 207, 223, 227, 243, 259, 275, 302, 311, 331, 346, 366, 369, 372, 404, 426, 436, 457, 463, 476, 489, 502, 504, 504, 645, 685, 719, 739, 740, 803, 882, 889]}, "(0, 0, ζ)": {"ζ = 0": [0, 0, 0, 96, 109, 118, 129, 136, 153, 157, 162, 181, 187, 188, 203, 208, 219, 223, 224, 239, 266, 270, 283, 295, 309, 332, 355, 359, 362, 370, 411, 430, 440, 456, 460, 468, 484, 493, 496, 502, 647, 689, 698, 742, 757, 823, 880, 885], "ζ = 1/4*": [45, 48, 73, 94, 104, 107, 108, 131, 134, 148, 155, 170, 177, 179, 198, 198, 199, 215, 222, 235, 270, 281, 288, 298, 315, 332, 362, 364, 370, 377, 412, 427, 439, 457, 458, 460, 491, 496, 504, 506, 651, 681, 701, 726, 771, 810, 885, 888], "ζ = 1/2": [77, 77, 79, 79, 94, 94, 109, 109, 126, 126, 165, 165, 168, 168, 188, 188, 199, 199, 220, 220, 280, 280, 298, 298, 326, 326, 369, 369, 380, 380, 417, 417, 446, 446, 459, 459, 498, 498, 509, 509, 664, 664, 711, 711, 789, 789, 889, 889]}}, "density_of_states": {"bin_width_cm-1": 50, "percent_of_modes": [1, 7, 11, 13, 9, 8, 5, 8, 8, 9, 4, 0, 0, 4, 4, 4, 0, 4]}, "mean_frequency_cm-1": 354, "mean_frequency_by_element_cm-1": {"Ca": 225, "Mn": 184, "W": 192, "N": 502}, "debye_temperature_of_the_mean_frequency_K": 679, "widest_gap_cm-1": 135, "branch_groups": [{"branches": 24, "range_cm-1": [0, 302], "kinetic_energy_percent": {"Ca": 43, "Mn": 24, "W": 22, "N": 12}}, {"branches": 6, "range_cm-1": [309, 381], "kinetic_energy_percent": {"N": 78, "Ca": 18}}, {"branches": 10, "range_cm-1": [397, 510], "kinetic_energy_percent": {"N": 90}}, {"branches": 6, "range_cm-1": [645, 823], "kinetic_energy_percent": {"N": 91}}, {"branches": 2, "range_cm-1": [878, 891], "kinetic_energy_percent": {"N": 99}}], "zero_point_energy_meV_per_atom": 65.9, "vibrational_free_energy_meV_per_atom": {"50 K": 66, "100 K": 64, "200 K": 54, "298 K": 36, "600 K": -54, "1000 K": -229}, "vibrational_entropy_J_per_K_mol_atoms": {"50 K": 1.6, "100 K": 5.5, "200 K": 13.8, "298 K": 20.8, "600 K": 35.7, "1000 K": 47.8}, "isochoric_heat_capacity_J_per_K_mol_atoms": {"50 K": 3.3, "100 K": 8.6, "200 K": 15.5, "298 K": 19.1, "600 K": 23.1, "1000 K": 24.2}, "isochoric_specific_heat_at_298_K_J_per_g_K": 0.408, "mean_on_site_force_constant_N_per_m": {"Ca": 142, "Mn": 131, "W": 759, "N": 244}, "rms_displacement_along_one_axis_at_298_K_Å": null, "rms_displacement_along_one_axis_at_0_K_Å": null, "rms_displacement_by_axis_at_298_K_Å": null}, "structure": {"cell": {"a": 7.095, "b": 6.337, "c": 5.435}, "sites": [["Ca", "4b", 0.2475, 0.1811, 0], ["Mn", "2a", 0, 0.3327, 0.4887], ["W", "2a", 0, 0.6608, 0.9772], ["N", "2a", 0, 0.3939, 0.119], ["N", "2a", 0, 0.628, 0.6397], ["N", "4b", 0.2266, 0.8079, 0.0504]], "relaxed_in": "r²SCAN", "starting_structure": "a calculated one from the Alexandria database"}, "ground_state": {"method": "r²SCAN", "program": "dft", "energy_above_hull_meV_per_atom": 21, "magnetic_order": "antiferromagnetic"}, "notes_on_the_results": {"notes": ["The zone's boundary is listed only where a wave doubles the cell. The softest mode there has 49% of its kinetic energy on W, 21% on Ca, 16% on N and 14% on Mn, and moves the atoms mostly along a.", "A mode at Γ or on the zone's boundary is too soft, beside the calculation's noise, to be sure of its frequency or that it's real, so the displacements are unsettled and may be far off, and the sums at 50 to 200 K are less sure than the rest.", "The forces are those of its calculated antiferromagnetic order at 0 K.", "The remaining notes are on the crystal's structure and ground state.", "Without a U, the gap in r²SCAN of a compound with moments on an open d shell can be several times too narrow."]}, "run_times": {"this_property": ["r²SCAN single point, 217 runs (spin-polarised): from 25 s (32 atoms, 48 k-points) to 1.8 min (64 atoms, 24 k-points) on 16 vCPUs, summing to 3.1 h.", "PBEsol+U single point (32 atoms, 3×3×3 k-mesh, spin-polarised): 31 s on 4 vCPUs (AMD EPYC).", "PBEsol+U single point (32 atoms, 90 k-points, spin-polarised): 41 s on 16 vCPUs (AMD EPYC).", "PBEsol+U relaxation (32 atoms, 3×3×3 k-mesh, spin-polarised, 7 steps): 29 s on 16 vCPUs (AMD EPYC).", "PBEsol+U single point with band energies, 4 runs (32 atoms, 90 k-points, spin-polarised): from 58 s (bands at 15 k-points) to 1.9 min (bands at 74 k-points) on 16 vCPUs (AMD EPYC), summing to 5.0 min.", "PBEsol+U DFPT permittivity and Born charges with their ground state (32 atoms, 36 k-points, further k-points of its own for the field's response, spin-polarised): 2.8 min on 16 vCPUs (AMD EPYC).", "phonopy, phonon spectrum and thermal properties from given force constants (16 atoms): 5 s on 4 vCPUs (AMD EPYC).", "phonopy, phonon density of states from given force constants (16 atoms): 3 s on 4 vCPUs (AMD EPYC).", "phonopy, phonon dispersion from given force constants (16 atoms): 2 s on 4 vCPUs (AMD EPYC).", "Together these used 51 vCPU-hours."]}}